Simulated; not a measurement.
{"formula": "K2PbZn2S4", "space_group": "C2/m", "property": "refractive index and optical absorption", "method": {"name": "r²SCAN+rVV10 by independent particles, moved to HSE06's gap, without excitons, local fields, phonons or spin–orbit coupling", "program": "dft", "known_error": "In our tests on 54 crystals with direct gaps over 1.2 eV, it missed the refractive index measured below the gap by 3% on average, while Abbe numbers were about a quarter too high, and absorption near the edge was often only half the measured."}, "notes": ["If p, d or f levels of Pb form a band edge, spin–orbit coupling mixes them, which can brighten a weak or forbidden transition, though not one that parity forbids, and can shrink the spread between polarisations.", "The onsets share the error of HSE06's gap. In our tests on 56 compounds of Tl, Pb or Bi, HSE06 without spin–orbit coupling missed the measured gap by 0.5 eV on average, and was usually too wide.", "Coordinates of k are in the reciprocal axes of the conventional cell.", "The remaining notes are on the crystal's structure and ground state.", "Without spin–orbit coupling, the gap in r²SCAN+rVV10 of a compound of Pb, Bi or Po can be far wider than the real one, as it is in PbTe and Bi₂Te₃.", "With spin–orbit coupling a gap in r²SCAN+rVV10 is usually too narrow, so it needn't be nearer the real one than the gap without."], "caution": "Some of these results are doubtful; see the notes after them.", "values": {"refractive_index_at_long_wavelengths": 2.33, "electronic_permittivity": 5.41, "refractive_index_at_589_nm": 2.47, "refractive_index_at_589_nm_by_polarisation": {"at 36° from c": 2.41, "along b": 2.47, "at 14° from a": 2.52}, "birefringence_at_long_wavelengths": 0.091, "birefringence_at_589_nm": 0.108, "abbe_number": null, "onset_of_direct_absorption_at_1_per_μm_eV": 3.12, "onset_above_band_gap_eV": 0.87, "onset_of_direct_absorption_at_10_per_μm_eV": 3.84, "direct_absorption_at_589_nm_per_μm": 0, "efficiency_of_an_ideal_solar_cell_0.5_μm_thick_by_direct_absorption_percent": 3.3}, "structure": {"cell": {"a": 15.568, "b": 3.975, "c": 7.662, "beta": 111.69}, "sites": [["K", "4i", 0.124, 0, 0.537], ["Pb", "2a", 0, 0, 0], ["Zn", "4i", 0.3268, 0, 0.0237], ["S", "4i", 0.2115, 0, 0.1704], ["S", "4i", 0.4702, 0, 0.2504]], "relaxed_in": "r²SCAN+rVV10", "starting_structure": "a calculated one from the Alexandria database"}, "ground_state": {"method": "r²SCAN+rVV10", "program": "dft", "energy_above_hull_meV_per_atom": 30, "magnetic_order": "none"}, "notes_on_the_results": {"notes": ["Every transition is moved up by 0.45 eV, which makes the least direct gap 2.46 eV, as in HSE06. The band gap in HSE06 is 2.26 eV, and without phonons nothing is absorbed between the two.", "The transition across r²SCAN+rVV10's least direct gap, at a point near k = (0, 0.11, 0.5), is forbidden or nearly so: its Kane energy 2|p|²/m is under 0.01 eV. The first transition at that point whose mean Kane energy is 1 eV or more lies 1.92 eV higher.", "Direct absorption that is under 1 per μm, but can still matter in a thick piece, begins at the least direct gap of 2.46 eV.", "Some polarisation reaches 1 per μm at 2.98 eV, and at 3.19 eV all of them do, a spread of 0.21 eV. The first polarisation lies nearly perpendicular to the ab plane and the last along b, 90° apart.", "Up to 9 eV, the mean ε₂, smoothed by 0.1 eV, has peaks of 11 at 4.8 eV and 7.9 at 6.0 eV.", "The mean index rises by 0.1210 from 656 to 486 nm, for an Abbe number of 12.1, which doesn't count, since the crystal absorbs at or near those wavelengths.", "Sunlight (AM1.5G) offers 9.6 mA/cm² above the band gap of 2.26 eV, of which a film 500 nm thick on a mirror, with no reflection at its front, absorbs 1.9 by direct transitions. With only the radiative loss of a perfect absorber with that gap, a film's efficiency would be 3.3%.", "Spin–orbit coupling, which is left out, narrows the least direct gap by 0.21 eV, and may move the onsets by as much."]}, "run_times": {"this_property": ["HSE06 single point with band energies (9 atoms, 48 k-points, bands at 4 k-points): 29 s on 16 vCPUs (Intel Xeon).", "r²SCAN+rVV10 single point with independent-particle optics (9 atoms, 80 k-points, 81 bands, k·p interpolation between the k-points): 70 s on 4 vCPUs (Intel Xeon).", "r²SCAN+rVV10 single point with independent-particle optics (9 atoms, 80 k-points, 1 k-point for the optics, 17 empty bands): 31 s on 4 vCPUs (Intel Xeon).", "Together these used 14 vCPU-minutes."]}}